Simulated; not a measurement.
{"formula": "Cu2S", "space_group": "Pnma", "property": "effective masses", "method": {"name": "r²SCAN without spin–orbit coupling or phonons, as the bare bands' conductivity masses, averaged over each edge's carriers at 300 K", "program": "The DFT code and BoltzTraP2 26.3.1"}, "notes": ["A carrier's mass is the harmonic mean over directions.", "The distance to the next band is the least at one k-point, among the states within 0.1 eV of the edge.", "Coordinates of k are in the reciprocal axes of the conventional cell.", "The remaining notes are on the crystal's structure and ground state.", "r²SCAN puts Cu's and Ag's filled d levels too high, so such a compound's gap is typically 0.6 to 1.1 eV too narrow, and can close."], "caution": "Some of these results are doubtful; see the notes after them.", "values": {"electron_mass_mₑ": 0.19, "electron_masses_by_direction_mₑ": {"along b": 0.17, "along c": 0.21, "along a": 0.21}, "electron_density_of_states_mass_mₑ": 0.3, "effective_density_of_conduction_states_at_300_K_per_cm3": 4.1e+18, "conduction_bottom_at": "near k = (0, 0.39, 0)", "distance_to_the_next_conduction_band_eV": 1.14, "hole_mass_mₑ": 1.1, "hole_masses_by_direction_mₑ": {"along b": 0.46, "along c": 2.0, "along a": 6.6}, "hole_density_of_states_mass_mₑ": 2.1, "effective_density_of_valence_states_at_300_K_per_cm3": 7.5e+19, "valence_top_at": "Γ", "distance_to_the_next_valence_band_eV": 0.0}, "measured": ["Measured on Cu2S (γ): hole mass 3 m_e (optical).", "Measured on Cu2S (phase not stated): hole mass 0.7 m_e (300 K).", "Measured on Cu2S (P21/c): hole mass 1.7 m_e (approximate, p-type bulk).", "Measured on Cu2S (α, orthorhombic): hole mass 1.8 m_e.", "Measured on Cu2S (γ): hole mass 1.7 m_e (300 K)."], "structure": {"cell": {"a": 7.032, "b": 3.992, "c": 6.472}, "sites": [["Cu", "4c", 0.0327, 0.25, 0.137], ["Cu", "4c", 0.2146, 0.25, 0.7759], ["S", "4c", 0.2221, 0.25, 0.42]], "relaxed_in": "r²SCAN", "starting_structure": "a calculated one from the Open Quantum Materials Database"}, "ground_state": {"method": "r²SCAN", "program": "dft", "energy_above_hull_meV_per_atom": 31, "magnetic_order": "none"}, "notes_on_the_results": {"notes": ["The gap of these bands, 0.12 eV, is well under HSE06's with spin–orbit coupling, 0.84, so a light band's mass is probably too light.", "The remaining notes are on the crystal's structure and ground state.", "Another structure of this formula, one from the Materials Project in space group P2_1/c, lies 12 meV per atom below the crystal.", "Another structure of this formula, one from the Materials Project in space group P4_32_12, lies 6 meV per atom below the crystal."], "on_the_method": {"known_error": "These bands' gap is far from HSE06's, which our tests don't cover, and a light band's mass can then be off by a factor of two or more."}}, "run_times": {"this_property": ["r²SCAN single point with band energies, 2 runs (12 atoms, 128 k-points): 12 s (bands at 1 k-point) and 20 s (bands at 63 k-points) on 4 vCPUs (AMD EPYC).", "r²SCAN single point with band energies, 5 runs (12 atoms, 128 k-points): from 12 s (bands at 320 k-points) to 15 s (bands at 253 k-points) on 16 vCPUs (AMD EPYC), summing to 68 s.", "BoltzTraP2, band interpolation and Boltzmann transport (12 atoms, 5 bands, 737 irreducible k-points): 30 s on 4 vCPUs (AMD EPYC).", "Together these used 22 vCPU-minutes."]}}